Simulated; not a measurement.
{"formula": "NaCuTiS3", "space_group": "Pnma", "property": "self-trapping of a carrier as a small polaron", "of": {"carrier": "electron"}, "method": {"name": "r²SCAN supercell at one k-point, searched from several distortions in PBEsol, with the carrier's self-interaction avoided by taking its energy from an orbital of the distorted, neutral cell and its forces from a run with a twentieth of it", "program": "VASP 6.6.1, with our DFT code for the permittivities", "known_error": "In 34 cases in oxides and halides, of which only three were free holes, it agreed with measurement on whether a carrier traps itself."}, "notes": ["A starting distortion around a single atom was calculated for Ti, and for no other element.", "Only a few of the crystal's bonds and sites were distorted, so a trap elsewhere isn't ruled out.", "The remaining notes are on the crystal's structure and ground state.", "r²SCAN puts Cu's and Ag's filled d levels too high, so such a compound's gap is typically 0.6 to 1.1 eV too narrow, and can close."], "structure": {"cell": {"a": 12.886, "b": 3.572, "c": 9.587}, "sites": [["Na", "4c", 0.234, 0.25, 0.0421], ["Cu", "4c", 0.4885, 0.25, 0.5947], ["Ti", "4c", 0.0116, 0.25, 0.3258], ["S", "4c", 0.0948, 0.25, 0.5653], ["S", "4c", 0.3665, 0.25, 0.761], ["S", "4c", 0.401, 0.25, 0.3728]], "relaxed_in": "r²SCAN", "starting_structure": "a calculated one from the Materials Project"}, "values": {"trapping_energy_eV": 0.0}, "ground_state": {"method": "r²SCAN", "program": "our DFT code", "energy_above_hull_meV_per_atom": 0, "magnetic_order": "none"}, "notes_on_the_results": {"notes": ["The supercell has 72 atoms, and its images lie 9.6 Å apart. In that cell, at one mean-value k-point, away from Γ, VASP relaxed two starting distortions with PBEsol, in which none bound the electron, and then the likeliest of them with r²SCAN. In r²SCAN, at that k-point, the undistorted cell's lowest empty orbital is 88% on Ti and 8% on S, counting only what lies within spheres about the atoms, which would miss much of it if it is s-like.", "No self-trapped electron was found. From the likeliest starting structure it spread too far to count as localised in both functionals, even when the forces that it exerts on the atoms were artificially increased. So the trapping energy is given as 0. A large polaron, wider than the cell, isn't ruled out."]}, "run_times": {"this_property": ["Our DFT code, r²SCAN single point (24 atoms, 20 k-points): 12 s on 4 vCPUs (AMD EPYC).", "Our DFT code, r²SCAN DFPT permittivity and Born charges with their ground state (24 atoms, 24 k-points): 6.5 min on 16 vCPUs (AMD EPYC).", "Our DFT code, r²SCAN DFPT Γ-point phonons with their ground state (24 atoms, 24 k-points): 51 min on 16 vCPUs (AMD EPYC).", "pydefect, finite-size charge corrections, 2 runs: 4 to 5 s each on 4 vCPUs (AMD EPYC)."]}}